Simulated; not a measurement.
{"series": "Permittivity and gap: perovskite CaMO₃, as a (001) film at −2% biaxial strain", "what_changes": "M", "about": "These values are gathered from the members' own records, and the series may have further members that aren't given here. A pair of members is compared in the methods that have both. The methods disagree on it if two put it in opposite orders, each by more than any stated margin, and it's otherwise too close to tell if one is within that margin. Signs are counted likewise. A percentage is null where the mean size is within the margin. Agreement between methods doesn't show that they're right.", "quantities": [{"quantity": "1000 over the static permittivity normal to the film", "methods_and_checks": [{"for": ["Hf", "Zr"], "about": "DFT in VASP at 0 K, in small ordered cells, from structures that the learned potential PET-MAD proposed. Each functional has its own relaxations. A ferroelectric cell's permittivity is that of one frozen domain. So a dopant or strain that makes it more polar can lower it here, and yet raise it at room temperature, by bringing the Curie point nearer. No such permittivity has a check against measurements. Of the checks against measurements that bear on such cells, r²SCAN+rVV10 passed 2 and missed 1, as the members' records say."}, {"for": ["Ti"], "about": "DFT in VASP at 0 K, in small ordered cells, from structures that the learned potential PET-MAD proposed. Each functional has its own relaxations. A ferroelectric cell's permittivity is that of one frozen domain. So a dopant or strain that makes it more polar can lower it here, and yet raise it at room temperature, by bringing the Curie point nearer. No such permittivity has a check against measurements. Of the checks against measurements that bear on such cells, r²SCAN+rVV10 passed 2 and missed 3, as the members' records say. Undoped CaTiO₃'s permittivity in r²SCAN+rVV10 is about 290 to 590 along its axes, against a measured 170 at room temperature (quoted by Železný and others)."}], "members": [{"member": "Hf", "r²SCAN+rVV10": 36.7, "PBEsol": 33.2, "LDA": 35.4}, {"member": "Ti", "note": "By formal charges, its ions' shifts give a polarisation in µC/cm² of 13.7 in r²SCAN+rVV10, 15.6 in PBEsol and 9.4 in the LDA. Its own record lists a doubt.", "r²SCAN+rVV10": 13.6, "PBEsol": 17.1, "LDA": 7.1}, {"member": "Zr", "r²SCAN+rVV10": 28.3, "PBEsol": 25.7, "LDA": 29.0}], "agreement": {"margin": 0.5, "all methods": {"on_each_member's_sign": {"agree": 3, "disagree": 0}, "on_each_pair's_order": {"agree": 3, "disagree": 0}}, "PBEsol against r²SCAN+rVV10": {"on_each_member's_sign": {"agree": 3, "disagree": 0}, "on_each_pair's_order": {"agree": 3, "disagree": 0}, "mean_difference": -0.867, "mean_absolute_difference_as_percent_of_the_mean_size": 12.2, "mean_absolute_difference_in_changes_between_members_as_percent_of_their_mean_size": 30.3}, "LDA against r²SCAN+rVV10": {"on_each_member's_sign": {"agree": 3, "disagree": 0}, "on_each_pair's_order": {"agree": 3, "disagree": 0}, "mean_difference": -2.37, "mean_absolute_difference_as_percent_of_the_mean_size": 10.8, "mean_absolute_difference_in_changes_between_members_as_percent_of_their_mean_size": 31.2}}}, {"quantity": "1000 over the mean static permittivity", "methods_and_checks": [{"for": ["Hf", "Zr"], "about": "DFT in VASP at 0 K, in small ordered cells, from structures that the learned potential PET-MAD proposed. Each functional has its own relaxations. A ferroelectric cell's permittivity is that of one frozen domain. So a dopant or strain that makes it more polar can lower it here, and yet raise it at room temperature, by bringing the Curie point nearer. No such permittivity has a check against measurements. Of the checks against measurements that bear on such cells, r²SCAN+rVV10 passed 2 and missed 1, as the members' records say."}, {"for": ["Ti"], "about": "DFT in VASP at 0 K, in small ordered cells, from structures that the learned potential PET-MAD proposed. Each functional has its own relaxations. A ferroelectric cell's permittivity is that of one frozen domain. So a dopant or strain that makes it more polar can lower it here, and yet raise it at room temperature, by bringing the Curie point nearer. No such permittivity has a check against measurements. Of the checks against measurements that bear on such cells, r²SCAN+rVV10 passed 2 and missed 3, as the members' records say. Undoped CaTiO₃'s permittivity in r²SCAN+rVV10 is about 290 to 590 along its axes, against a measured 170 at room temperature (quoted by Železný and others)."}], "members": [{"member": "Hf", "r²SCAN+rVV10": 39.9, "PBEsol": 35.9, "LDA": 37.5}, {"member": "Ti", "note": "By formal charges, its ions' shifts give a polarisation in µC/cm² of 13.7 in r²SCAN+rVV10, 15.6 in PBEsol and 9.4 in the LDA. Its own record lists a doubt.", "r²SCAN+rVV10": 13.7, "PBEsol": 14.1, "LDA": 11.0}, {"member": "Zr", "r²SCAN+rVV10": 30.3, "PBEsol": 27.4, "LDA": 29.6}], "agreement": {"margin": 0.5, "all methods": {"on_each_member's_sign": {"agree": 3, "disagree": 0}, "on_each_pair's_order": {"agree": 3, "disagree": 0}}, "PBEsol against r²SCAN+rVV10": {"on_each_member's_sign": {"agree": 3, "disagree": 0}, "on_each_pair's_order": {"agree": 3, "disagree": 0}, "mean_difference": -2.17, "mean_absolute_difference_as_percent_of_the_mean_size": 8.7, "mean_absolute_difference_in_changes_between_members_as_percent_of_their_mean_size": 16.8}, "LDA against r²SCAN+rVV10": {"on_each_member's_sign": {"agree": 3, "disagree": 0}, "on_each_pair's_order": {"agree": 3, "disagree": 0}, "mean_difference": -1.93, "mean_absolute_difference_as_percent_of_the_mean_size": 6.9, "mean_absolute_difference_in_changes_between_members_as_percent_of_their_mean_size": 7.6}}}, {"quantity": "the permittivity between fields of ±1 MV/cm normal to the film", "methods_and_checks": [{"for": ["Hf", "Zr"], "about": "DFT in VASP at 0 K, in small ordered cells, from structures that the learned potential PET-MAD proposed. Each functional has its own relaxations. For such cells it has no check against measurements."}, {"for": ["Ti"], "about": "DFT in VASP at 0 K, in small ordered cells, from structures that the learned potential PET-MAD proposed. Each functional has its own relaxations. Of the checks against measurements that bear on such cells, r²SCAN+rVV10 passed none and missed 1, as the members' records say."}], "members": [{"member": "Hf", "r²SCAN+rVV10": 27.2, "PBEsol": 30.1, "LDA": 28.3}, {"member": "Ti", "note": "The field switches it in r²SCAN+rVV10 and the LDA. Its own record lists a doubt.", "r²SCAN+rVV10": 296.0, "PBEsol": 68.1, "LDA": 253.0}, {"member": "Zr", "r²SCAN+rVV10": 35.2, "PBEsol": 39.1, "LDA": 34.3}], "agreement": {"margin": 2.0, "all methods": {"on_each_member's_sign": {"agree": 3, "disagree": 0}, "on_each_pair's_order": {"agree": 3, "disagree": 0}}, "PBEsol against r²SCAN+rVV10": {"on_each_member's_sign": {"agree": 3, "disagree": 0}, "on_each_pair's_order": {"agree": 3, "disagree": 0}, "mean_difference": -73.7, "mean_absolute_difference_as_percent_of_the_mean_size": 65.5, "mean_absolute_difference_in_changes_between_members_as_percent_of_their_mean_size": 86.2}, "LDA against r²SCAN+rVV10": {"on_each_member's_sign": {"agree": 3, "disagree": 0}, "on_each_pair's_order": {"agree": 3, "disagree": 0}, "mean_difference": -14.3, "mean_absolute_difference_as_percent_of_the_mean_size": 12.6, "mean_absolute_difference_in_changes_between_members_as_percent_of_their_mean_size": 16.4}}}, {"quantity": "the gap, in eV", "methods_and_checks": ["DFT in VASP at 0 K, in small ordered cells, from structures that the learned potential PET-MAD proposed. Each functional has its own relaxations, but for the hybrids and any G₀W₀, which are on the r²SCAN+rVV10 structures. Of the checks against measurements that bear on such cells, HSE06 passed 1 and missed none, as the members' records say."], "members": [{"member": "Hf", "r²SCAN+rVV10": 5.03, "PBEsol": 4.42, "LDA": 4.39, "HSE06": 6.16, "dielectric-dependent hybrid": 6.68}, {"member": "Ti", "note": "Its own record lists a doubt.", "r²SCAN+rVV10": 3.04, "PBEsol": 2.64, "LDA": 2.53, "HSE06": 4.19, "dielectric-dependent hybrid": 4.13}, {"member": "Zr", "r²SCAN+rVV10": 4.57, "PBEsol": 4.0, "LDA": 4.02, "HSE06": 5.68, "dielectric-dependent hybrid": 6.08}], "agreement": {"margin": 0.02, "all methods": {"on_each_member's_sign": {"agree": 3, "disagree": 0}, "on_each_pair's_order": {"agree": 3, "disagree": 0}}, "PBEsol against r²SCAN+rVV10": {"on_each_member's_sign": {"agree": 3, "disagree": 0}, "on_each_pair's_order": {"agree": 3, "disagree": 0}, "mean_difference": -0.527, "mean_absolute_difference_as_percent_of_the_mean_size": 12.5, "mean_absolute_difference_in_changes_between_members_as_percent_of_their_mean_size": 10.6}, "LDA against r²SCAN+rVV10": {"on_each_member's_sign": {"agree": 3, "disagree": 0}, "on_each_pair's_order": {"agree": 3, "disagree": 0}, "mean_difference": -0.567, "mean_absolute_difference_as_percent_of_the_mean_size": 13.4, "mean_absolute_difference_in_changes_between_members_as_percent_of_their_mean_size": 6.5}, "HSE06 against r²SCAN+rVV10": {"on_each_member's_sign": {"agree": 3, "disagree": 0}, "on_each_pair's_order": {"agree": 3, "disagree": 0}, "mean_difference": 1.13, "mean_absolute_difference_as_percent_of_the_mean_size": 26.8, "mean_absolute_difference_in_changes_between_members_as_percent_of_their_mean_size": 2.0}, "dielectric-dependent hybrid against r²SCAN+rVV10": {"on_each_member's_sign": {"agree": 3, "disagree": 0}, "on_each_pair's_order": {"agree": 3, "disagree": 0}, "mean_difference": 1.42, "mean_absolute_difference_as_percent_of_the_mean_size": 33.6, "mean_absolute_difference_in_changes_between_members_as_percent_of_their_mean_size": 28.1}}}]}